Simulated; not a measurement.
{"formula": "NiMnF6", "space_group": "R-3", "property": "electronic permittivity and Born charges", "method": {"name": "HSE06 perturbation theory, with the ions held, on the structure from r²SCAN+U (U = 2.4 eV on Ni and 1.7 eV on Mn), in its magnetic order", "program": "dft", "known_error": "In our tests of HSE06 on 15 magnetic insulators, beside four in which it gave no value or didn't finish, the electronic permittivity was typically 6% from the measured one, and no crystal's mean error was much over 10%, except in two compounds of Eu, whose values were 20 and 51% too high."}, "notes": ["The indices and the reflectance, at normal incidence, hold well below the gap and above the vibrations, and the polarisability is by Clausius and Mossotti's relation. A single permittivity is a mean over directions, and the single index and the reflectance follow from the mean electronic permittivity. The principal indices are listed lowest first, and the birefringence is their spread.", "Tensors have x along a and y in the plane of a and b, and a Born tensor is that of the atom at its site's listed position, with a row for each direction of the field.", "The structure's stability wasn't tested in HSE06.", "The remaining notes are on the crystal's structure and ground state.", "In our tests on five chlorides and bromides, the gap in r²SCAN with a U was up to 1.5 eV too narrow. We have tested no fluoride, whose gap may be several eV too narrow.", "r²SCAN+U can choose the wrong magnetic order, or give one to a crystal that really has none."], "structure": {"cell": {"a": 4.906, "c": 13.204}, "sites": [["Ni", "3a", 0, 0, 0], ["Mn", "3b", 0, 0, 0.5], ["F", "18f", 0.0184, 0.3796, 0.2461]], "relaxed_in": "r²SCAN+U (U = 2.4 eV on Ni and 1.7 eV on Mn)", "starting_structure": "a calculated one from the Materials Cloud three-dimensional crystals database, as copied in the data set Massive Atomic Diversity"}, "values": {"electronic_permittivity": 2.92, "refractive_index": 1.71, "principal_refractive_indices": [1.698, 1.698, 1.731], "birefringence": 0.033, "reflectance_below_the_gap": 0.069, "electronic_polarisability_Å3_per_formula_unit": 8.55, "electronic_permittivity_tensor": [[2.88, 0, 0], [0, 2.88, 0], [0, 0, 3.0]], "born_charges_e": [{"site": "Ni", "mean": 2.52, "tensor": [[2.43, -0.37, 0], [0.37, 2.43, 0], [0, 0, 2.7]]}, {"site": "Mn", "mean": 4.02, "tensor": [[3.99, 0.49, 0], [-0.49, 3.99, 0], [0, 0, 4.08]]}, {"site": "F", "mean": -1.09, "tensor": [[-1.13, -0.54, 0.66], [-0.5, -1.01, 0.55], [0.63, 0.58, -1.13]]}]}, "ground_state": {"method": "r²SCAN+U", "program": "dft", "energy_above_hull_meV_per_atom": 0, "magnetic_order": "ferromagnetic"}, "run_times": {"this_property": ["HSE06 single point (8 atoms, 4×4×4 k-mesh, spin-polarised): 13 s on 16 vCPUs (AMD EPYC).", "HSE06 DFPT permittivity and Born charges with their ground state (8 atoms, 4×4×4 k-mesh, 4×4×4 k-mesh for the field's response in a reduced basis, 3×3×3 k-mesh for the exact exchange in that response, spin-polarised): 11 min on 16 vCPUs (AMD EPYC).", "Together these used 2.9 vCPU-hours."]}}